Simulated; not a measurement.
{"formula": "Sc3AgAl2", "space_group": "P4/mmm", "property": "electric field gradients and quadrupole couplings", "method": {"name": "r²SCAN", "program": "dft", "known_error": "In our tests on 74 crystals, 83 quadrupole couplings of various elements lay typically 10% from the measured ones, and within 25% four times in five, though small ones can be far off."}, "notes": ["The gradients are for atoms at rest. Vzz is the tensor's principal value of largest size. A coupling is the size of eQVzz/h, for the isotope's tabulated quadrupole moment Q (Stone, IAEA, INDC(NDS)-0833, 2021). A site's number counts its element's sites in the structure's order."], "caution": "Some of these results are doubtful; see the notes after them.", "values": {"sites": {"Sc1": {"Vzz_1e21_V_per_m2": -0.2, "asymmetry": 0.0, "isotope": "45Sc", "quadrupole_coupling_size_MHz": 1.07, "highest_NQR_line_MHz": 0.228}, "Sc2": {"Vzz_1e21_V_per_m2": 0.04}, "Ag": {"Vzz_1e21_V_per_m2": 0.51, "asymmetry": 0.0}, "Al": {"Vzz_1e21_V_per_m2": -1.27, "asymmetry": 0.0, "Vzz_axis": "along c", "isotope": "27Al", "quadrupole_coupling_size_MHz": 4.49, "highest_NQR_line_MHz": 1.35}}}, "structure": {"cell": {"a": 3.273, "c": 10.957}, "sites": [["Sc", "1a", 0, 0, 0], ["Sc", "2g", 0, 0, 0.3328], ["Ag", "1d", 0.5, 0.5, 0.5], ["Al", "2h", 0.5, 0.5, 0.1682]], "relaxed_in": "r²SCAN", "starting_structure": "a calculated one from the Alexandria database"}, "ground_state": {"method": "r²SCAN", "program": "dft", "energy_above_hull_meV_per_atom": 10, "magnetic_order": "none"}, "notes_on_the_results": {"notes": ["By Löwdin's projections, Al's p orbital along the axis of Vzz holds 0.98 electrons, and the two across it 0.82 each on average. These counts move charge from anions to cations, so they compare only between sites with like neighbours, and to about 0.03 electron. In our tests an imbalance of under 0.2 electron followed the gradient poorly.", "At Sc1, Sc2 and Ag, a coarser mesh of k-points may change the gradient by up to a quarter, or by 0.04 × 10²¹ V/m² where it is small.", "At Sc2 the asymmetry comes out as 0.00, and 45Sc's coupling and highest NQR line as 0.201 and 0.043 MHz. Only Vzz is given as a value, and it shows only that the gradient is near zero, since in a metal so small a one may be mostly the k-mesh's noise."]}, "run_times": {"this_property": ["r²SCAN single point with electric field gradients (6 atoms, 3,240 k-points): 8 s on 16 vCPUs (AMD EPYC).", "r²SCAN single point with electric field gradients (6 atoms, 1,568 k-points): 11 s on 4 vCPUs (AMD EPYC).", "r²SCAN single point (6 atoms, 726 k-points): 10 s on 4 vCPUs (AMD EPYC).", "Together these used 3.5 vCPU-minutes."]}}